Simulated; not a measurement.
{"series": "Wet etching of In(OH)F(H₂O)–NHIn(OH)₂(H₂O), with 3 further water molecules", "what_changes": "the etchant", "about": "These values are gathered from the members' own records, and the series may have further members that aren't given here. A pair of members is compared in the methods that have both. The methods disagree on it if two put it in opposite orders, each by more than any stated margin, and it's otherwise too close to tell if one is within that margin. Signs are counted likewise. A percentage is null where the mean size is within the margin. Agreement between methods doesn't show that they're right.", "quantities": [{"quantity": "the free-energy barrier at 25 °C, in kJ/mol, as the largest rise from the separate reactants, their complex or an intermediate", "methods_and_checks": ["Each cluster is a free molecule, whose name gives the bond that breaks after a dash, or as atoms 1 and 2 of its SMILES, and one step's rate isn't a film's etch rate. The functionals' values are def2-TZVPD single points by PySCF 2.15.1, in SMD water unless another continuum is named, on B3LYP-D4's structures, which a learned potential proposed, and with B3LYP-D4's vibrations. Any CCSD(T) is Psi4 1.11's DLPNO, with MP2's correction to the basis limit and ωB97M-V's solvation. The separate reactants are the cluster alone, and the etchant with its waters, each at 1 mol/L but for water, which is pure. Every method's barrier is along the path whose top is the lowest found by ωB97M-V, though it may start from a minimum beside that path, and every method's highest free energy is on that same path, which needn't be the lowest by the other methods. These calculations missed their check against measurements. ωB97M-V's barriers are 13 kJ/mol (17%) off on average for molecules in water, and order 49 of 53 clearly different pairs rightly, but its differences are about as far off as the measured ones are large. Against films' etch rates it's 27 kJ/mol (30%) off for Si, Ge and their compounds, and 44 (54%) too low for metals' oxides. It orders only 24 of 35 clear pairs of films rightly, and wrongly makes nitride faster than silica in dilute HF, and Ge slower than Si in H₂O₂.", "A metal starts with at most four neighbours here, fewer than it has in many solids, and so may react far more easily than its film. Its levels include its uptake of water, which is taken to be fast, so they aren't like for like with a nonmetal's. It can take up only the case's own few waters, which it shares with any second metal, so it may still have too few.", {"for": ["OH⁻", "H₃O⁺ (hydrolysis)"], "about": "Water's own path also runs in such a bath, so a barrier above water's doesn't mean that this etchant slows the step."}, {"for": ["HF with H₃O⁺", "HCl"], "about": "The etchant's parts start together, and the cost of bringing them together from a dilute bath is left out."}], "members": [{"member": "water", "note": "Hydrolysis. The cluster's form has NH₂(In)(In) and OH(In) in place of the named form's NH(In)(In) and OH₂(In), since none was found that is clearly lower by ωB97M-V.", "ωB97M-V": 63.7, "PBE0-D3(BJ)": 57.2, "r²SCAN-D4": 58.3, "LC-ωPBE-D3(BJ)": 63.9, "ωB97M-V in C-PCM": 66.1}, {"member": "OH⁻", "note": "Hydrolysis. The cluster's form has NH₂(In)(In) and OH(In) in place of the named form's NH(In)(In) and OH₂(In), since none was found that is clearly lower by ωB97M-V.", "ωB97M-V": 67.2, "PBE0-D3(BJ)": 54.6, "r²SCAN-D4": 65.4, "LC-ωPBE-D3(BJ)": 64.4, "ωB97M-V in C-PCM": 66.1}, {"member": "H₃O⁺ (hydrolysis)", "note": "Hydrolysis. The cluster's form has NH₂(In)(In) and OH(In) in place of the named form's NH(In)(In) and OH₂(In), since none was found that is clearly lower by ωB97M-V.", "ωB97M-V": 79.6, "PBE0-D3(BJ)": 72.0, "r²SCAN-D4": 73.5, "LC-ωPBE-D3(BJ)": 78.9, "ωB97M-V in C-PCM": 87.7}, {"member": "HF", "note": "Binding first. The cluster's form has NH₂(In)(In) and OH(In) in place of the named form's NH(In)(In) and OH₂(In), since none was found that is clearly lower by ωB97M-V.", "ωB97M-V": 68.4, "PBE0-D3(BJ)": 62.1, "r²SCAN-D4": 62.5, "LC-ωPBE-D3(BJ)": 68.9, "ωB97M-V in C-PCM": 71.7}, {"member": "F⁻", "note": "Binding first. The cluster's form has NH₂(In)(In) and OH(In) in place of the named form's NH(In)(In) and OH₂(In), since none was found that is clearly lower by ωB97M-V.", "ωB97M-V": 69.4, "PBE0-D3(BJ)": 60.9, "r²SCAN-D4": 67.4, "LC-ωPBE-D3(BJ)": 69.9, "ωB97M-V in C-PCM": 77.1}, {"member": "HF₂⁻", "note": "Binding first. The cluster's form has NH₂(In)(In) and OH(In) in place of the named form's NH(In)(In) and OH₂(In), since none was found that is clearly lower by ωB97M-V.", "ωB97M-V": 71.2, "PBE0-D3(BJ)": 70.0, "r²SCAN-D4": 70.1, "LC-ωPBE-D3(BJ)": 73.6, "ωB97M-V in C-PCM": 78.1}, {"member": "HF with H₃O⁺", "note": "Binding first. Its zero leaves out the coming together of HF and H₃O⁺ from a dilute bath, whose free energy is +21 kJ/mol by ωB97M-V at 1 mol/L, from three waters round each. The cluster's form has NH₂(In)(In) and OH(In) in place of the named form's NH(In)(In) and OH₂(In), since none was found that is clearly lower by ωB97M-V.", "ωB97M-V": 73.8, "PBE0-D3(BJ)": 87.8, "r²SCAN-D4": 74.0, "LC-ωPBE-D3(BJ)": 82.4, "ωB97M-V in C-PCM": 62.3}, {"member": "H₃PO₄", "note": "Binding first. The cluster's form has NH₂(In)(In) and OH(In) in place of the named form's NH(In)(In) and OH₂(In), since none was found that is clearly lower by ωB97M-V.", "ωB97M-V": 76.7, "PBE0-D3(BJ)": 74.5, "r²SCAN-D4": 73.7, "LC-ωPBE-D3(BJ)": 78.3, "ωB97M-V in C-PCM": 76.3}, {"member": "HCl", "note": "Binding first. Its zero leaves out the coming together of Cl⁻ and H₃O⁺ from a dilute bath, whose free energy is +22 kJ/mol by ωB97M-V at 1 mol/L, from three waters round each. The cluster's form has NH₂(In)(In) and OH(In) in place of the named form's NH(In)(In) and OH₂(In), since none was found that is clearly lower by ωB97M-V. Its record lists a doubt.", "ωB97M-V": 66.0, "PBE0-D3(BJ)": 59.4, "r²SCAN-D4": 59.0, "LC-ωPBE-D3(BJ)": 66.6, "ωB97M-V in C-PCM": 70.8}, {"member": "H₂O₂, keeping its O–O bond", "note": "Binding first. The cluster's form has NH₂(In)(In) and OH(In) in place of the named form's NH(In)(In) and OH₂(In), since none was found that is clearly lower by ωB97M-V.", "ωB97M-V": 69.7, "PBE0-D3(BJ)": 61.5, "r²SCAN-D4": 62.5, "LC-ωPBE-D3(BJ)": 69.4, "ωB97M-V in C-PCM": 71.9}], "agreement": {"margin": 4.0, "all methods": {"on_each_member's_sign": {"agree": 10, "disagree": 0}, "on_each_pair's_order": {"agree": 15, "disagree": 8, "too_close_to_tell": 22}}, "PBE0-D3(BJ) against ωB97M-V": {"on_each_member's_sign": {"agree": 10, "disagree": 0}, "on_each_pair's_order": {"agree": 23, "disagree": 1, "too_close_to_tell": 21}, "mean_difference": -4.57, "mean_absolute_difference_as_percent_of_the_mean_size": 10.4, "mean_absolute_difference_in_changes_between_members_as_percent_of_their_mean_size": 125.0}, "r²SCAN-D4 against ωB97M-V": {"on_each_member's_sign": {"agree": 10, "disagree": 0}, "on_each_pair's_order": {"agree": 23, "disagree": 0, "too_close_to_tell": 22}, "mean_difference": -3.93, "mean_absolute_difference_as_percent_of_the_mean_size": 5.6, "mean_absolute_difference_in_changes_between_members_as_percent_of_their_mean_size": 55.3}, "LC-ωPBE-D3(BJ) against ωB97M-V": {"on_each_member's_sign": {"agree": 10, "disagree": 0}, "on_each_pair's_order": {"agree": 25, "disagree": 0, "too_close_to_tell": 20}, "mean_difference": 1.06, "mean_absolute_difference_as_percent_of_the_mean_size": 2.6, "mean_absolute_difference_in_changes_between_members_as_percent_of_their_mean_size": 52.0}, "ωB97M-V in C-PCM against ωB97M-V": {"on_each_member's_sign": {"agree": 10, "disagree": 0}, "on_each_pair's_order": {"agree": 18, "disagree": 4, "too_close_to_tell": 23}, "mean_difference": 2.24, "mean_absolute_difference_as_percent_of_the_mean_size": 6.9, "mean_absolute_difference_in_changes_between_members_as_percent_of_their_mean_size": 109.0}}}, {"quantity": "the path's highest free energy above the separate reactants at 25 °C, in kJ/mol", "methods_and_checks": ["Each cluster is a free molecule, whose name gives the bond that breaks after a dash, or as atoms 1 and 2 of its SMILES, and one step's rate isn't a film's etch rate. The functionals' values are def2-TZVPD single points by PySCF 2.15.1, in SMD water unless another continuum is named, on B3LYP-D4's structures, which a learned potential proposed, and with B3LYP-D4's vibrations. Any CCSD(T) is Psi4 1.11's DLPNO, with MP2's correction to the basis limit and ωB97M-V's solvation. The separate reactants are the cluster alone, and the etchant with its waters, each at 1 mol/L but for water, which is pure. Every method's barrier is along the path whose top is the lowest found by ωB97M-V, though it may start from a minimum beside that path, and every method's highest free energy is on that same path, which needn't be the lowest by the other methods. These calculations missed their check against measurements. ωB97M-V's barriers are 13 kJ/mol (17%) off on average for molecules in water, and order 49 of 53 clearly different pairs rightly, but its differences are about as far off as the measured ones are large. Against films' etch rates it's 27 kJ/mol (30%) off for Si, Ge and their compounds, and 44 (54%) too low for metals' oxides. It orders only 24 of 35 clear pairs of films rightly, and wrongly makes nitride faster than silica in dilute HF, and Ge slower than Si in H₂O₂.", "A metal starts with at most four neighbours here, fewer than it has in many solids, and so may react far more easily than its film. Its levels include its uptake of water, which is taken to be fast, so they aren't like for like with a nonmetal's. It can take up only the case's own few waters, which it shares with any second metal, so it may still have too few.", {"for": ["OH⁻", "H₃O⁺ (hydrolysis)"], "about": "Water's own path also runs in such a bath, so a barrier above water's doesn't mean that this etchant slows the step."}, {"for": ["HF with H₃O⁺", "HCl"], "about": "The etchant's parts start together, and the cost of bringing them together from a dilute bath is left out."}], "members": [{"member": "water", "ωB97M-V": 21.2, "PBE0-D3(BJ)": 28.3, "r²SCAN-D4": 2.4, "LC-ωPBE-D3(BJ)": 30.3, "ωB97M-V in C-PCM": -2.3}, {"member": "OH⁻", "ωB97M-V": 6.7, "PBE0-D3(BJ)": 14.2, "r²SCAN-D4": -3.7, "LC-ωPBE-D3(BJ)": 20.8, "ωB97M-V in C-PCM": -29.6}, {"member": "H₃O⁺ (hydrolysis)", "ωB97M-V": 2.7, "PBE0-D3(BJ)": 11.6, "r²SCAN-D4": -9.9, "LC-ωPBE-D3(BJ)": 15.1, "ωB97M-V in C-PCM": -12.1}, {"member": "HF", "ωB97M-V": -6.5, "PBE0-D3(BJ)": 5.2, "r²SCAN-D4": -21.2, "LC-ωPBE-D3(BJ)": 4.1, "ωB97M-V in C-PCM": -28.4}, {"member": "F⁻", "ωB97M-V": 38.4, "PBE0-D3(BJ)": 47.3, "r²SCAN-D4": 23.2, "LC-ωPBE-D3(BJ)": 55.0, "ωB97M-V in C-PCM": 4.6}, {"member": "HF₂⁻", "ωB97M-V": 5.3, "PBE0-D3(BJ)": 21.7, "r²SCAN-D4": -10.8, "LC-ωPBE-D3(BJ)": 22.7, "ωB97M-V in C-PCM": -25.8}, {"member": "HF with H₃O⁺", "ωB97M-V": -59.0, "PBE0-D3(BJ)": -20.5, "r²SCAN-D4": -57.6, "LC-ωPBE-D3(BJ)": -33.9, "ωB97M-V in C-PCM": -92.2}, {"member": "H₃PO₄", "ωB97M-V": -29.1, "PBE0-D3(BJ)": -12.4, "r²SCAN-D4": -42.5, "LC-ωPBE-D3(BJ)": -15.9, "ωB97M-V in C-PCM": -50.1}, {"member": "HCl", "ωB97M-V": -47.6, "PBE0-D3(BJ)": -34.2, "r²SCAN-D4": -55.7, "LC-ωPBE-D3(BJ)": -35.0, "ωB97M-V in C-PCM": -73.6}, {"member": "H₂O₂, keeping its O–O bond", "ωB97M-V": 27.5, "PBE0-D3(BJ)": 32.7, "r²SCAN-D4": 3.2, "LC-ωPBE-D3(BJ)": 38.1, "ωB97M-V in C-PCM": 4.3}], "agreement": {"margin": 4.0, "all methods": {"on_each_member's_sign": {"agree": 4, "disagree": 4, "too_close_to_tell": 2}, "on_each_pair's_order": {"agree": 37, "disagree": 4, "too_close_to_tell": 4}}, "PBE0-D3(BJ) against ωB97M-V": {"on_each_member's_sign": {"agree": 8, "disagree": 1, "too_close_to_tell": 1}, "on_each_pair's_order": {"agree": 41, "disagree": 1, "too_close_to_tell": 3}, "mean_difference": 13.4, "mean_absolute_difference_as_percent_of_the_mean_size": 55.0, "mean_absolute_difference_in_changes_between_members_as_percent_of_their_mean_size": 25.2}, "r²SCAN-D4 against ωB97M-V": {"on_each_member's_sign": {"agree": 5, "disagree": 1, "too_close_to_tell": 4}, "on_each_pair's_order": {"agree": 40, "disagree": 0, "too_close_to_tell": 5}, "mean_difference": -13.2, "mean_absolute_difference_as_percent_of_the_mean_size": 55.3, "mean_absolute_difference_in_changes_between_members_as_percent_of_their_mean_size": 20.3}, "LC-ωPBE-D3(BJ) against ωB97M-V": {"on_each_member's_sign": {"agree": 8, "disagree": 1, "too_close_to_tell": 1}, "on_each_pair's_order": {"agree": 41, "disagree": 0, "too_close_to_tell": 4}, "mean_difference": 14.2, "mean_absolute_difference_as_percent_of_the_mean_size": 58.1, "mean_absolute_difference_in_changes_between_members_as_percent_of_their_mean_size": 13.4}, "ωB97M-V in C-PCM against ωB97M-V": {"on_each_member's_sign": {"agree": 6, "disagree": 2, "too_close_to_tell": 2}, "on_each_pair's_order": {"agree": 39, "disagree": 0, "too_close_to_tell": 6}, "mean_difference": -26.5, "mean_absolute_difference_as_percent_of_the_mean_size": 108.5, "mean_absolute_difference_in_changes_between_members_as_percent_of_their_mean_size": 21.6}}}, {"quantity": "the free energy of the whole reaction with the neutral reagent, between separate molecules with no explicit water at 25 °C, in kJ/mol", "methods_and_checks": ["Each cluster is a free molecule, whose name gives the bond that breaks after a dash, or as atoms 1 and 2 of its SMILES, and one step's rate isn't a film's etch rate. The functionals' values are def2-TZVPD single points by PySCF 2.15.1, in SMD water unless another continuum is named, on B3LYP-D4's structures, which a learned potential proposed, and with B3LYP-D4's vibrations. Any CCSD(T) is Psi4 1.11's DLPNO, with MP2's correction to the basis limit and ωB97M-V's solvation. The separate reactants are the cluster alone, and the etchant with its waters, each at 1 mol/L but for water, which is pure.", "Against eight measured equilibria, ωB97M-V's net reactions are 28 kJ/mol (109%) too favourable for the four in which HF replaces a borate's OH, and 6 (47%) off on average for the rest.", {"for": ["HF"], "about": "Against the NBS tables (Wagman et al., J. Phys. Chem. Ref. Data 11, Suppl. 2, 1982), ωB97M-V in SMD hydrates a lone HF 14 kJ/mol (43%) too weakly, and a water 4 kJ/mol (16%) too strongly, which by itself makes the side with HF too high."}], "members": [{"member": "water", "note": "The form of [OH][In]([OH])(<-[OH2])[NH][In]([OH])(<-[OH2])[F] that is used has NH₂(In)(In) and OH(In) in place of the named form's NH(In)(In) and OH₂(In), since none was found that is clearly lower by ωB97M-V. The form of [NH2][In]([OH])([OH])<-[OH2] that is used has NH₃(In) and OH(In) in place of the named form's NH₂(In) and OH₂(In), since none was found that is clearly lower by ωB97M-V.", "ωB97M-V": 5.7, "PBE0-D3(BJ)": 12.4, "r²SCAN-D4": 6.8, "LC-ωPBE-D3(BJ)": 9.4, "CCSD(T)": 5.0, "ωB97M-V in C-PCM": 8.1}, {"member": "HF", "note": "The form of [OH][In]([OH])(<-[OH2])[NH][In]([OH])(<-[OH2])[F] that is used has NH₂(In)(In) and OH(In) in place of the named form's NH(In)(In) and OH₂(In), since none was found that is clearly lower by ωB97M-V. The form of [NH2][In]([OH])([OH])<-[OH2] that is used has NH₃(In) and OH(In) in place of the named form's NH₂(In) and OH₂(In), since none was found that is clearly lower by ωB97M-V.", "ωB97M-V": -30.0, "PBE0-D3(BJ)": -21.8, "r²SCAN-D4": -29.7, "LC-ωPBE-D3(BJ)": -29.0, "CCSD(T)": -27.4, "ωB97M-V in C-PCM": -23.3}, {"member": "H₃PO₄", "note": "The form of [OH][In]([OH])(<-[OH2])[NH][In]([OH])(<-[OH2])[F] that is used has NH₂(In)(In) and OH(In) in place of the named form's NH(In)(In) and OH₂(In), since none was found that is clearly lower by ωB97M-V. The form of [NH2][In]([OH])([OH])<-[OH2] that is used has NH₃(In) and OH(In) in place of the named form's NH₂(In) and OH₂(In), since none was found that is clearly lower by ωB97M-V.", "ωB97M-V": -35.9, "PBE0-D3(BJ)": -31.5, "r²SCAN-D4": -34.8, "LC-ωPBE-D3(BJ)": -35.4, "CCSD(T)": -37.4, "ωB97M-V in C-PCM": -34.4}, {"member": "HCl", "note": "The form of [OH][In]([OH])(<-[OH2])[NH][In]([OH])(<-[OH2])[F] that is used has NH₂(In)(In) and OH(In) in place of the named form's NH(In)(In) and OH₂(In), since none was found that is clearly lower by ωB97M-V. The form of [NH2][In]([OH])([OH])<-[OH2] that is used has NH₃(In) and OH(In) in place of the named form's NH₂(In) and OH₂(In), since none was found that is clearly lower by ωB97M-V.", "ωB97M-V": -78.8, "PBE0-D3(BJ)": -75.7, "r²SCAN-D4": -77.2, "LC-ωPBE-D3(BJ)": -73.4, "CCSD(T)": -78.5, "ωB97M-V in C-PCM": -74.8}, {"member": "H₂O₂, keeping its O–O bond", "note": "The form of [OH][In]([OH])(<-[OH2])[NH][In]([OH])(<-[OH2])[F] that is used has NH₂(In)(In) and OH(In) in place of the named form's NH(In)(In) and OH₂(In), since none was found that is clearly lower by ωB97M-V. The form of [NH2][In]([OH])([OH])<-[OH2] that is used has NH₃(In) and OH(In) in place of the named form's NH₂(In) and OH₂(In), since none was found that is clearly lower by ωB97M-V.", "ωB97M-V": 20.6, "PBE0-D3(BJ)": 26.6, "r²SCAN-D4": 17.1, "LC-ωPBE-D3(BJ)": 26.4, "CCSD(T)": 20.5, "ωB97M-V in C-PCM": 24.3}], "agreement": {"margin": 4.0, "all methods": {"on_each_member's_sign": {"agree": 5, "disagree": 0}, "on_each_pair's_order": {"agree": 10, "disagree": 0}}, "PBE0-D3(BJ) against ωB97M-V": {"on_each_member's_sign": {"agree": 5, "disagree": 0}, "on_each_pair's_order": {"agree": 10, "disagree": 0}, "mean_difference": 5.68, "mean_absolute_difference_as_percent_of_the_mean_size": 16.6, "mean_absolute_difference_in_changes_between_members_as_percent_of_their_mean_size": 5.2}, "r²SCAN-D4 against ωB97M-V": {"on_each_member's_sign": {"agree": 5, "disagree": 0}, "on_each_pair's_order": {"agree": 10, "disagree": 0}, "mean_difference": 0.12, "mean_absolute_difference_as_percent_of_the_mean_size": 4.4, "mean_absolute_difference_in_changes_between_members_as_percent_of_their_mean_size": 4.6}, "LC-ωPBE-D3(BJ) against ωB97M-V": {"on_each_member's_sign": {"agree": 5, "disagree": 0}, "on_each_pair's_order": {"agree": 10, "disagree": 0}, "mean_difference": 3.28, "mean_absolute_difference_as_percent_of_the_mean_size": 9.6, "mean_absolute_difference_in_changes_between_members_as_percent_of_their_mean_size": 6.2}, "CCSD(T) against ωB97M-V": {"on_each_member's_sign": {"agree": 5, "disagree": 0}, "on_each_pair's_order": {"agree": 10, "disagree": 0}, "mean_difference": 0.12, "mean_absolute_difference_as_percent_of_the_mean_size": 3.0, "mean_absolute_difference_in_changes_between_members_as_percent_of_their_mean_size": 3.8}, "ωB97M-V in C-PCM against ωB97M-V": {"on_each_member's_sign": {"agree": 5, "disagree": 0}, "on_each_pair's_order": {"agree": 10, "disagree": 0}, "mean_difference": 3.66, "mean_absolute_difference_as_percent_of_the_mean_size": 10.7, "mean_absolute_difference_in_changes_between_members_as_percent_of_their_mean_size": 5.0}}}]}